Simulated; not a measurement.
{"formula": "MoPd2Ag", "space_group": "P4/mmm", "property": "optical response and colour of a metal", "method": {"name": "r²SCAN", "program": "dft", "known_error": "In our tests on 21 metals, its reflectance near 633 nm missed the measured one by 4 percentage points in the median, but by 19 to 28 in copper, TiN and AuAl₂, and in an earlier test by 38 in VN."}, "notes": ["The spectrum is that of independent particles, without local fields or spin–orbit coupling. The free electrons' damping isn't calculated, but taken as 0.1 eV. The transitions between bands are smeared by 0.1 eV, and their lifetimes, which would smooth peaks and dips, are left out.", "A reflectance is a flat surface's at normal incidence, and the colour is that of its mirror reflection in daylight. They and ε are means over polarisations. The film is free-standing and has that mean ε, and the sunlight is AM1.5G. The sphere is far smaller than the wavelength, and a value for a range is a mean over photon energy. The dip is the lowest clear local minimum from 390 to 750 nm, and its place is only rough.", "r²SCAN puts the filled d bands of Ag too high, so any transitions from them begin too low, in a true metal by some tenths of an eV.", "The lowest plasmon is taken as the first energy at which ε₁ rises through zero with an ε₂ under 2, or under 5 if that zero is sharp. The strongest peak of energy loss can lie far higher. Over 8 eV ε₁ often grazes zero, so the plasmon can be many eV wide, and another zero could have counted. Its energy hasn't been tested against measurement."], "structure": {"cell": {"a": 2.778, "c": 8.021}, "sites": [["Mo", "1a", 0, 0, 0], ["Pd", "2h", 0.5, 0.5, 0.2372], ["Ag", "1b", 0, 0, 0.5]], "relaxed_in": "r²SCAN", "starting_structure": "a calculated one from the Alexandria database"}, "values": {"unscreened_plasma_energy_of_free_electrons_eV": 6.16, "least_unscreened_plasma_energy_over_polarisations_eV": 5.14, "polarisation_of_plasmon_and_onset": "across c", "lowest_plasmon_eV": 9.4, "interband_onset_eV": null, "reflectance_percent": {"450 nm": 61, "550 nm": 58, "633 nm": 59, "650 nm": 58}, "permittivity_at_633_nm": {"ε1": -1.4, "ε2": 25}, "dip_in_reflectance": {"wavelength_nm": 410, "reflectance_percent": 55}, "interband_ε2": {"0.5 eV": 71, "0.75 eV": 54, "1 eV": 41, "1.25 eV": 35, "1.5 eV": 27, "2 eV": 25, "3 eV": 17, "5 eV": 6.5}, "plasmonic_quality_−ε1/ε2_at_633_nm": 0.06, "colour_CIELAB": {"L*": 81, "a*": 2, "b*": -2, "C*": 2}, "sunlight_absorbed_by_an_opaque_piece_percent": 33, "daylight_through_a_10_nm_film_percent": 18, "width_of_hyperbolic_range_eV": 0.0, "absorption_of_a_small_sphere_in_water_um2_per_um3": {"400 to 700 nm": 12, "700 to 1350 nm": 4.2}, "mean_interband_ε2_from_800_to_2500_nm": 44}, "ground_state": {"method": "r²SCAN", "program": "dft", "energy_above_hull_meV_per_atom": 25, "magnetic_order": "none"}, "notes_on_the_results": {"notes": ["The free electrons' plasma energy is 6.16 eV (6.6 across c and 5.1 along c). The plasmon is given for light polarised across c, where the crystal conducts best. That polarisation's ε₁ first rises through zero at 1.79 eV, but with an ε₂ of 22 that is too damped to count as a plasmon. The lowest zero that is sharp, or has little loss, is the plasmon at 9.40 eV.", "For light polarised across c, the ε₂ of the transitions between bands is already over 1 at 0.3 eV, the lowest energy that is looked at, so no onset is given. A clear window, in which it stays under 1 just above the plasmon, is looked for only where the plasmon lies under 5 eV.", "At 633 nm, by axis, ε is 0.39 + 29i across c and −4.9 + 16i along c. Depending on the polarisation, it reflects 59% across c and 57% along c, a contrast of 2 points.", "The absorption of a small sphere of it in water has no strong, clear peak between 0.5 and 5 eV, but rises to 72 μm² per μm³ by 5 eV. The sphere's plasmon needs ε₁ near −3.5 and a small ε₂.", "From 2.88 eV to 3.34 eV, ε₁ is negative for one polarisation and positive for another, and that is the widest of several such stretches. But to count as hyperbolic it has to be larger in size than ε₂ in both, and no such range is 0.05 eV wide. Within that stretch it comes nearest at 3.08 eV, where ε is −6.5 + 18i across c and 3.9 + 17i along c."]}, "run_times": {"this_property": ["r²SCAN single point with independent-particle optics (4 atoms, 968 k-points, 484-point k-mesh for the optics, 71 bands, k·p interpolation between the k-points): 31 s on 4 vCPUs (AMD EPYC)."]}}